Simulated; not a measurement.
{"step": "AlH3(N(CH3)3)* → AlH2(N(CH3)3)* + H*", "covered_by": "iPr-dad*, 2 in the cell, or 1.2 a nm²", "abbreviations": {"iPr-dad": "1,4-diisopropyl-1,4-diazabutadiene, C8H16N2"}, "face": "NiAl(110)", "about": "Part of a network of reactions for the thermal atomic layer deposition of NiAl on itself. The slab was cut from the crystal at rev-vdW-DF2's lattice (a = 2.881 Å), and is 6.2 Å thick, with its lowest 50% of atoms held and Al and Ni outermost. In rev-vdW-DF2 it had the lowest surface energy of 8 endings of 5 low-index faces that aren't polar, each in its smallest cell, at chemical potentials midway between those of the film's equilibria with its two neighbouring solids. In rev-vdW-DF2's tests of this slab with Cl, CO and an adatom, a finer k-mesh than the energies' moved an energy of adsorption by up to 0.02 eV (1.2%), a wider cell (where the site was the same) by 0.01 eV (1.1%), and more held layers by 0.04 eV (2.9%), where the percentages are of those energies' mean size.", "method": "Plane-wave PAW DFT in our DFT code. rev-vdW-DF2 made the structures and vibrations, from starts that learned potentials proposed, and r²SCAN+rVV10, optB88-vdW and RPBE are single points on those structures. optB88-vdW is close kin to rev-vdW-DF2, so their agreement shows little. RPBE has no dispersion, so it binds large fragments too weakly, to the slab and to each other. A star marks what is adsorbed. Energies are electronic, with no zero-point energy unless they say so. PET-MAD ran with D3 dispersion. The slab is Al56Ni56, with its lowest 56 atoms held, in a cell of 1.64 nm² by 25 Å, with a dipole correction. Its k-mesh is 2×2 shifted for structures and 3×3 for energies, which are extrapolated from a Gaussian smearing of 0.2 eV. Each energy had a search for lower electronic states. rev-vdW-DF2's also tested for a magnet, and the other methods have spin only where it found one. In a bond or a structure the slab's atoms are marked (s) and the layer's (l), and z is from the slab's highest atom under the layer alone. Atoms count as bonded within 1.22 times the sum of their covalent radii plus 0.1 Å, and hollows of different stacking aren't told apart. Wavenumbers are with the slab held still, so by the reduced mass the stretch of a bond to one of its atoms is too low, by up to about half where that atom is much the lighter. The layer is held still too, so the stretch of a heavy atom's bond to one of its light atoms can be several times too low. The layer's copies are spectators, and whatever the equation names is added to them. Every structure has that same count, which stay whole on the slab but are arranged anew, and its energy is taken against the layer alone, as its own search arranged it, which needn't be the lowest way. What is added can squeeze the spectators into the rest of a small cell, which can cost more than on a wide face at this coverage. Only a metal atom that is added, bare or in a complex, may bond to spectators, and not if one of its ligands is their like. Any other bond to one counts as another species, and so as another step. Whether such a layer would form, or last at a process's temperature, isn't tested here. Each reactant and product is at its lowest found, in a cell of its own with the whole layer. But AlH3(N(CH3)3)* was sought by landing the free molecule, so a lower form may lie behind a barrier. A path may pass through such a form, and the values still count from the given one.", "the_layer_alone_in_rev-vdW-DF2": {"copies_by_their_bonds": {"C to 1 Ni; N to 1 Al; N to 1 Al and 1 Ni": 2}}, "search": "The learned potential PET-MAD began 18 scans and 40 guesses with the bonds half made, tried tops in 64 further arrangements of the spectators, and refined the lowest. DFT tried 3 of its lowest paths, and a lower one may exist. Moves between sites, of the spectators too, are taken to be faster than the step.", "known_errors": ["Against 15 barriers of small molecules on Ru, Rh, Ir and NiAl, derived from measurements (three are those of functionals that match molecular beams, one of them RPBE), the mean absolute error was 0.41 eV (46% of the mean size) in rev-vdW-DF2, 0.50 (55%) in r²SCAN+rVV10, 0.35 (39%) in optB88-vdW and 0.16 (18%) in RPBE. On average rev-vdW-DF2 put the 7 from the gas 0.56 eV (77%) too low, the 5 splittings on the surface 0.29 eV (31%) too low and the 3 recombinations 0.28 eV (22%) too high. In rev-vdW-DF2, 29 differences between them of over 0.2 eV (0.87 on average) were 58% off, and 86% had the right sign. So rev-vdW-DF2 missed our pass mark (0.2 eV and 25%, with differences under 50% off and 85% right in sign). RPBE met it. Trends between faces are barely tested. No measured case had a halogen, a precursor or a large ligand, or was on Mo or a silicide.", "In all 26 whole reactions that were checked against tabulated enthalpies (of metal halides, carbonyls and RuO₄), all four methods put the way from the gaseous precursor to the film too far uphill, by a mean 1.6 to 1.9 eV a molecule (47% to 57% of the mean size). Their spread doesn't show this error, and how it's shared among the steps is unknown.", "That check is of clean faces. Among spectators only two values were checked, water's binding among O on Ru and CO's barrier to burning among O on Rh (with 0.44 of a layer, against the measured 0.5), and the mean absolute error was 0.18 eV (20% of the mean size) in rev-vdW-DF2, 0.33 (37%) in r²SCAN+rVV10, 0.18 (21%) in optB88-vdW and 0.27 (30%) in RPBE. These are too few for a pass.", "A lower arrangement may exist. A fragment that is no step's reactant has seldom had such a start.", "Of 161 random states and tops on covered faces, a search twice as long from another seed found one lower by over 0.1 eV for 29 (18%), by 1.12 eV at most, and only a higher one for 25. It found one for 1 of the 2 that had none.", "In 14 random cases with no spin in the narrower cells, VASP's r²SCAN+rVV10 gave the saddles' heights over their two ends within 0.008 eV of this program's on average (1.0% of their mean size), and 0.04 eV at worst."], "outcome": "The top is a saddle that was converged on DFT's forces, with a negative curvature along its mode. DFT relaxations from its two sides gave the structures before and after it. Those could stop at 0.05 eV/Å, so either may be a shelf and no true minimum.", "top_above_the_reactants_eV": {"covered": {"rev-vdW-DF2": 0.07, "r²SCAN+rVV10": 0.06, "optB88-vdW": 0.09, "RPBE": 0.1, "range": "0.04 eV, of values near zero (0.03 eV without RPBE)"}, "clean": {"rev-vdW-DF2": 0.1, "r²SCAN+rVV10": 0.09, "optB88-vdW": 0.12, "RPBE": 0.1}}, "top_above_the_free_molecule_eV": {"covered": {"rev-vdW-DF2": -1.71, "r²SCAN+rVV10": -2.19, "optB88-vdW": -1.63, "RPBE": -0.03, "range": "2.16 eV, 155% of their mean size (0.56 eV without RPBE)", "signs": "too near zero to tell"}, "clean": {"rev-vdW-DF2": -1.85, "r²SCAN+rVV10": -2.26, "optB88-vdW": -1.71, "RPBE": -0.95}}, "rise_of_the_top_from_the_clean_face_eV": {"rev-vdW-DF2": 0.14, "r²SCAN+rVV10": 0.07, "optB88-vdW": 0.08, "RPBE": 0.92, "range": "0.85 eV, 281% of their mean size (0.07 eV without RPBE)", "signs": "agree"}, "entrance": "PET-MAD pressed the molecule through the layer onto the slab and lifted it off in several ways, and DFT relaxed only the highest point of the lowest one or two, with the height of its centre held and springs that keep its bonds from stretching far, which can raise it. A point whose layer then moved by over 0.8 Å is passed over, so the easiest way in may be lower. It lay 5.8 Å from the slab, and at -0.24 eV against the free molecule in rev-vdW-DF2. So no clear barrier over the gas was seen, but the potential may hide one further in. The layer moved by up to 0.6 Å in that relaxation, so a point further in may lie higher.", "rates": {"about": "By transition-state theory, at kT/h over the highest in free energy of the top and the two sides, with no tunnelling, diffusion or count of equivalent paths. Where two fragments meet, a constant is per site, and is to be multiplied by both coverages. The adsorbate's atoms vibrate harmonically on a rigid slab, with imaginary modes and those under 50 cm⁻¹ raised to that, which understates the entropy of what is loosely bound. They leave out the layer's own vibrations and the entropy of its arrangements. The products apart have no energy here, so no rise to them is counted.", "°C": [200, 300, 400], "forward": {"rev-vdW-DF2_zero_point_change_to_the_top_eV": -0.05, "rev-vdW-DF2_prefactor_over_the_top_at_300_°C_per_s": "9.1e+12", "log10_rate_constant_per_s": {"rev-vdW-DF2": [12.7, 12.8, 12.9], "r²SCAN+rVV10": [12.8, 12.9, 12.9], "optB88-vdW": [12.5, 12.7, 12.8], "RPBE": [12.4, 12.6, 12.7], "range": [0.4, 0.3, 0.2], "range_without_RPBE": [0.3, 0.2, 0.1]}}, "from_the_gas": {"about": "Of an ideal gas that is trapped at every collision, and then either leaves or takes this step, on 15 sites a nm². It assumes a free way to where the path begins, which may be a ready hole in the layer, so the real chance may be orders of magnitude lower.", "collisions_per_site_and_s_at_10_Pa": [8600.0, 7800.0, 7200.0], "log10_chance_per_collision_if_the_way_in_is_free": {"rev-vdW-DF2": [0.0, 0.0, 0.0], "r²SCAN+rVV10": [0.0, 0.0, 0.0], "optB88-vdW": [0.0, 0.0, 0.0], "RPBE": [-4.8, -4.7, -4.6], "range": [4.8, 4.7, 4.6], "range_without_RPBE": [0.0, 0.0, 0.0]}}}, "in_rev-vdW-DF2": {"apart": {"AlH3(N(CH3)3)*": "Al to 2 Al and 2 Ni; H to 1 Ni (×2)", "H*": "H to 2 Ni"}, "along_the_path": {"before": {"eV_against_the_top_on_the_structures_mesh": -0.08, "parting_Al1–H15_Å": 1.85, "bonded": "Al to 2 Al and 2 Ni; H to 1 Ni (×2)"}, "top": {"eV_against_the_top_on_the_structures_mesh": 0.0, "parting_Al1–H15_Å": 2.4, "bonded": "Al to 2 Al and 2 Ni; H to 1 Ni (×2)"}, "after": {"eV_against_the_top_on_the_structures_mesh": -0.13, "parting_Al1–H15_Å": 2.98, "bonded": "Al to 2 Al and 2 Ni; H to 1 Al and 2 Ni; H to 1 Ni"}}, "at_the_top": {"bonds_to_the_slab_Å": {"Al1–Ni(s)": [2.39, 2.42], "Al1–Al(s)": [2.88, 3.01], "H15–Ni(s)": [1.55], "H16–Ni(s)": [1.58]}, "own_bonds_Å": {"Al1–N6": 2.13, "C2–N6": 1.49, "N6–C7": 1.49, "N6–C11": 1.49, "Al1–H16": 1.83, "Al1–H17": 1.61}, "bader_charge_e": 0.34, "bader_charges_e": {"Al1": 2.01, "C2": 0.27, "N6": -1.11, "C7": 0.27, "C11": 0.3}, "work_function_eV": {"the_layer_alone": 3.62, "with_it": 3.07}, "wavenumbers_cm-1": "375i 58 80 90 128 159 185 234 268 274 323 329 341 388 407 413 427 495 496 737 807 971 977 981 1034 1082 1086 1209 1222 1225 1391 1391 1421 1426 1430 1432 1447 1450 1458 1502 1635 1753 2908 2913 2927 2975 2989 3018 3029 3035 3053", "to_the_nearest_spectators_Å": ["H9–H(l) 2.17", "Al1–H(l) 3.18"], "structure_Å": "Al1 0.00 0.00 1.81; C2 2.43 -0.97 3.30; H3 2.79 -1.44 2.37; H4 2.71 0.09 3.29; H5 2.88 -1.48 4.16; N6 0.95 -1.08 3.38; C7 0.56 -2.52 3.36; H8 1.03 -3.04 4.21; H9 -0.53 -2.60 3.44; H10 0.89 -2.98 2.42; C11 0.50 -0.49 4.67; H12 0.99 -1.03 5.50; H13 -0.59 -0.57 4.75; H14 0.78 0.57 4.70; H15 -1.44 -1.77 1.05; H16 1.41 1.11 1.46; H17 -0.93 0.84 2.83; Al(s) -1.10 1.55 -0.35; Al(s) 1.35 -1.71 -0.27; Ni(s) 1.29 0.78 -0.08; Ni(s) -1.03 -0.89 -0.16; H(l) -2.62 -2.51 2.86; H(l) -1.48 2.80 2.10"}}, "notes": ["Some of the clean face's values are from a cell of another width."], "run_times": ["a search for a fragment's layers with the learned potential PET-MAD (268 atoms): 5,467 s on 16 vCPUs (AMD EPYC).", "anneals by molecular dynamics, and relaxations with a learned potential, and not DFT (164 atoms): 91 s on one shared H100.", "relaxations with a learned potential, and not DFT (164 atoms): 1 s on one shared H100.", "rev-vdW-DF2 relaxation of a slab in our DFT code, 4 runs (164 atoms): 470 to 652 s each on 16 vCPUs (AMD EPYC).", "rev-vdW-DF2 single point on a slab in our DFT code, with a search for lower electronic states, 4 runs (164 to 181 atoms): 64 to 855 s each on 16 vCPUs (AMD EPYC, Intel Xeon).", "a search for a fragment's poses with the learned potential PET-MAD (129 atoms): 1,494 s on 16 vCPUs (Intel Xeon).", "a search for a step's saddles with the learned potential PET-MAD, 2 runs (129 to 181 atoms): 908 to 1,806 s each on 16 vCPUs (AMD EPYC, Intel Xeon).", "a search for a fragment's poses among spectators with the learned potential PET-MAD (181 atoms): 1,877 s on 16 vCPUs (Intel Xeon).", "rev-vdW-DF2 search for a saddle and its ends in our DFT code, with the learned potential PET-MAD choosing the steps (181 atoms): 3,341 s on 16 vCPUs (Intel Xeon).", "r²SCAN+rVV10 single point on a slab in our DFT code, with a search for lower electronic states, 2 runs (164 to 181 atoms): 257 to 263 s each on 16 vCPUs (AMD EPYC).", "optB88-vdW single point on a slab in our DFT code, with a search for lower electronic states, 2 runs (164 to 181 atoms): 69 to 161 s each on 16 vCPUs (AMD EPYC, Intel Xeon).", "RPBE single point on a slab in our DFT code, with a search for lower electronic states, 2 runs (164 to 181 atoms): 79 to 100 s each on 16 vCPUs (AMD EPYC, Intel Xeon).", "rev-vdW-DF2 force constants of an adsorbate by finite differences in our DFT code, 3 runs (181 atoms): 946 to 2,783 s each on 16 vCPUs (AMD EPYC, Intel Xeon)."]}